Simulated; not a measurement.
{"formula": "Cu2ZrIn0.5Al0.5", "space_group": "Fm-3m", "property": "random alloy", "of": {"alloy": "Cu2ZrIn1-xAlx", "x": 0.5}, "method": {"name": "r²SCAN on a special quasirandom cell of 64 atoms, at 0 K and without the entropy of mixing", "program": "The DFT code, and icet 4.0 for the arrangement", "known_error": "We have no test on such alloys, and in our tests on eight alloys of two metals, the mixing energy missed the measured or fitted one by 17 meV per atom on average, and by 48 in Cu–Au."}, "notes": ["Neither end member was found to have moments, and the cell was calculated without spin.", "The distances are means over each shared site's 8 nearest atoms."], "values": {"mixing_energy_meV_per_atom": 1.5, "interaction_parameter_eV_per_shared_site": 0.024, "formation_energy_eV_per_atom": -0.334, "density_g_per_cm3": 7.69, "volume_Å3_per_atom": 15.6, "volume_above_vegards_law_percent": 0.1, "mean_nearest_neighbour_distances_Å": {"Cu–In": 2.78, "Cu–Al": 2.68}}, "structure": {"cell": {"a": 6.297}, "sites": [["Cu", "8c", 0.25, 0.25, 0.25], ["Zr", "4a", 0, 0, 0], [{"In": 0.5, "Al": 0.5}, "4b", 0.5, 0.5, 0.5]], "relaxed_in": "r²SCAN", "starting_structure": "one between the relaxed Cu2ZrIn and Cu2ZrAl, both begun in the structure of Cu2ZrIn, which is a measured one from the Crystallography Open Database"}, "ground_state": {"method": "r²SCAN", "program": "dft", "energy_above_hull_meV_per_atom": 14}, "notes_on_the_results": {"notes": ["Among measured and predicted phases the hull is of Zr6Cu16Al7 (Fm-3m), Cu2ZrIn (Fm-3m), Zr2Cu2In (P4_2/mnm) and Zr2In3 (P4/m), and lies 13 meV per atom below the end members in this structure, from which the mixing energy is taken.", "The mixing energy takes the end members on the cell's own k-points, and would be 1.9 meV per atom with them on their usual meshes. In our tests on small cells of metals, the k-points left errors of up to 4 meV per atom in the mixing energy.", "The structure is the supercell's average, in Cu2ZrIn's symmetry, and the atoms lie up to 0.12 Å from its sites. A learned potential took the relaxation's first steps, and DFT finished it.", "The formation energy is relative to fcc Cu, ω-Zr (lower in r²SCAN than its usual form), fcc Al and tetragonal In."]}, "run_times": {"this_property": ["r²SCAN single point, 4 runs (4 atoms): from 3 s (5×5×5 k-mesh, spin-polarised) to 7 s (8×8×8 k-mesh, spin-polarised, light settings) on 4 vCPUs (AMD EPYC), summing to 16 s.", "r²SCAN relaxation, 2 runs (4 atoms): 8 s (8×8×8 k-mesh, 4 steps) and 11 s (15×15×15 k-mesh, 5 steps) on 4 vCPUs.", "r²SCAN single point with band energies (4 atoms, 9×9×9 k-mesh, bands at 132 k-points): 7 s on 4 vCPUs (AMD EPYC).", "The learned potential PET-MAD, first guess at the structure, which DFT may not use (4 atoms): 16 s on 4 vCPUs (AMD EPYC).", "r²SCAN single point, 4 runs (4 atoms): from 5 s (8×8×8 k-mesh, light settings) to 6 s (8×8×8 k-mesh, spin-polarised, light settings) on 4 vCPUs (AMD EPYC), summing to 23 s.", "r²SCAN single point, 3 runs: from 10 s (4 atoms, 1,536 k-points) to 4.0 min (64 atoms, 96 k-points) on 16 vCPUs (AMD EPYC), summing to 4.4 min.", "r²SCAN relaxation, 2 runs (4 atoms): 7 s (9×9×9 k-mesh, 5 steps) and 12 s (15×15×15 k-mesh, 3 steps) on 4 vCPUs (AMD EPYC).", "r²SCAN relaxation (64 atoms, 48 k-points, 4 steps): 3.1 min on 16 vCPUs (AMD EPYC).", "r²SCAN single point with band energies (4 atoms, 9×9×9 k-mesh, bands at 132 k-points): 5 s on 4 vCPUs (Intel Xeon).", "The learned potential PET-MAD, relaxations of the shaken end members, with the choice of their supercell (64 atoms): 45 s on 4 vCPUs (AMD EPYC).", "icet and the learned potential PET-MAD, search for a special quasirandom structure, and its relaxation to start DFT from (64 atoms): 38 s on 4 vCPUs (AMD EPYC).", "Together these used 2.2 vCPU-hours.", "Its runs, timed or not, include those on its pure end members."]}}